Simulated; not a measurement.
{"formula": "SrPd2S4", "space_group": "P2_1/m", "property": "band gap under pressure", "method": {"name": "r²SCAN, from cells of slightly less and more volume with the shape and atoms relaxed, at 0 K", "program": "dft", "known_error": "In our tests of r²SCAN on nine mostly stiff crystals without moments, the gap's dE/d ln V was on average 1.0 eV from the measured one and its dE/dP 7 meV per GPa, though a soft crystal's error per GPa can be many times that."}, "caution": "Some of these results are doubtful; see the notes after them.", "structure": {"cell": {"a": 6.554, "b": 6.784, "c": 7.04, "beta": 108.08}, "sites": [["Sr", "2e", 0.3024, 0.25, 0.5035], ["Pd", "2a", 0, 0, 0], ["Pd", "2e", 0.522, 0.25, 0.0105], ["S", "2e", 0.0361, 0.25, 0.7827], ["S", "2e", 0.8091, 0.25, 0.4994], ["S", "4f", 0.3701, 0.0083, 0.1585]], "relaxed_in": "r²SCAN", "starting_structure": "a calculated one from the Open Quantum Materials Database"}, "values": {"gap_slope_with_pressure_meV_per_GPa": 1.5, "gap_slope_with_log_volume_eV": -0.08, "least_direct_gap_slope_with_log_volume_eV": null, "hydrostatic_bulk_modulus_GPa": 54.5}, "ground_state": {"method": "r²SCAN", "program": "dft", "energy_above_hull_meV_per_atom": 38, "band_gap_eV": 1.03, "magnetic_order": "none"}, "notes_on_the_results": {"notes": ["With 2% less and more volume (steps of 0.02 in ln V), and the shape and atoms relaxed, the pressure changes by +1.14 and −1.04 GPa, which is a bulk modulus of 54.5 GPa. Each 1% of volume changes a by 0.27%, b by 0.31% and c by 0.33%, and the angles too.", "The r²SCAN gap changes by +3 meV when squeezed and by 0 meV when stretched, so dE/d ln V is −0.08 eV and dE/dP is 1.5 meV per GPa. The two sides differ, so that slope is rough.", "The least direct gap changes by −10 meV when squeezed and by −8 meV when stretched. Those make no single slope. The squeezed side alone gives a dE/d ln V of 0.51 eV and the stretched side −0.40, and neither counts as a result.", "A slope of under 1 eV in the volume is within the method's error, so even its sign is unsure.", "The remaining notes are on the crystal's structure and ground state.", "At its size, the gap in r²SCAN is typically 20 to 40% too narrow, by our tests, and can be under half the real one."]}, "run_times": {"this_property": ["r²SCAN relaxation in a fixed cell, 7 runs (14 atoms, 150 k-points): from 15 s (3 steps) to 31 s (4 steps) on 16 vCPUs (Intel Xeon), summing to 2.8 min.", "r²SCAN single point with band energies, 3 runs (14 atoms, 36 k-points, bands at 62 k-points): 10 to 17 s each on 16 vCPUs (Intel Xeon), summing to 39 s.", "Together these used 56 vCPU-minutes."]}}